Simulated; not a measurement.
{"series": "CH3CH2CH2CH2* → CH3CH2CH2CH* + H*, on the clean faces of conductors", "what_changes": "the face", "about": "These values are gathered from the members' own records, and the series may have further members that aren't given here. A pair of members is compared in the methods that have both. The methods disagree on it if two put it in opposite orders, each by more than any stated margin, and it's otherwise too close to tell if one is within that margin. Signs are counted likewise. A percentage is null where the mean size is within the margin. Agreement between methods doesn't show that they're right.", "quantities": [{"quantity": "the reaction's energy, in eV", "methods_and_checks": ["Plane-wave PAW DFT. rev-vdW-DF2 made the structures and vibrations, from starts that learned potentials proposed, and r²SCAN+rVV10, optB88-vdW and RPBE are single points on those structures. optB88-vdW is close kin to rev-vdW-DF2, so their agreement shows little, and RPBE has no dispersion, so it binds large fragments too weakly. A star marks what is adsorbed. Each fragment is alone in its cell on a clean face, where a film that grows is crowded and rough. Energies are electronic, with no zero-point energy unless they say so. Against 9 binding energies of H, O and small molecules on Ru, Rh and Ir, derived from measurements, the mean absolute error was 0.33 eV (29% of the mean size) in rev-vdW-DF2, 0.49 (43%) in r²SCAN+rVV10, 0.33 (29%) in optB88-vdW and 0.29 (25%) in RPBE. In rev-vdW-DF2, all of them were too strong. RPBE's error is mostly that of NH₃ and two alkanes, which it binds too weakly or not at all. In rev-vdW-DF2, 7 differences between them of over 0.2 eV (0.61 on average) were 25% off, and 100% had the right sign. So rev-vdW-DF2 missed our pass mark (0.2 eV and 25%, with differences under 50% off and 85% right in sign). Trends between faces are barely tested. No measured case had a halogen, a precursor or a large ligand, or was on Mo or a compound."], "members": [{"member": "Al₃Sc(111)", "rev-vdW-DF2": -0.32, "r²SCAN+rVV10": -0.37, "optB88-vdW": -0.34, "RPBE": -0.16}, {"member": "Al₃Ti(110)", "rev-vdW-DF2": 0.23, "r²SCAN+rVV10": 0.21, "optB88-vdW": 0.25, "RPBE": 0.55}, {"member": "C49-TiSi₂(021)", "rev-vdW-DF2": 0.47, "r²SCAN+rVV10": 0.48, "optB88-vdW": 0.46, "RPBE": 0.49}, {"member": "C54-TiSi₂(111)", "rev-vdW-DF2": 0.34, "r²SCAN+rVV10": 0.4, "optB88-vdW": 0.35, "RPBE": 0.66}, {"member": "C54-TiSi₂(131)", "rev-vdW-DF2": -0.05, "r²SCAN+rVV10": 0.0, "optB88-vdW": 0.0, "RPBE": 0.12}, {"member": "Co(0001)", "rev-vdW-DF2": -0.11, "r²SCAN+rVV10": 0.2, "optB88-vdW": -0.1, "RPBE": -0.12}, {"member": "CoSi(100)", "rev-vdW-DF2": 0.43, "r²SCAN+rVV10": 0.42, "optB88-vdW": 0.5, "RPBE": 0.39}, {"member": "CoSi₂(110)", "rev-vdW-DF2": 0.0, "r²SCAN+rVV10": -0.14, "optB88-vdW": 0.06, "RPBE": 0.15}, {"member": "CoSi₂(111)", "rev-vdW-DF2": 0.21, "r²SCAN+rVV10": 0.12, "optB88-vdW": 0.3, "RPBE": 0.45}, {"member": "CsCl-type RuSi(110)", "rev-vdW-DF2": 0.47, "r²SCAN+rVV10": 0.43, "optB88-vdW": 0.54, "RPBE": 0.63}, {"member": "HfSi(210)", "rev-vdW-DF2": -0.33, "r²SCAN+rVV10": -0.33, "optB88-vdW": -0.27, "RPBE": -0.19}, {"member": "Ir(100)", "rev-vdW-DF2": -0.42, "r²SCAN+rVV10": -0.51, "optB88-vdW": -0.34, "RPBE": -0.46}, {"member": "Ir(111)", "rev-vdW-DF2": -0.17, "r²SCAN+rVV10": -0.24, "optB88-vdW": -0.08, "RPBE": -0.15}, {"member": "Ir(211)", "rev-vdW-DF2": -0.55, "r²SCAN+rVV10": -0.58, "optB88-vdW": -0.53, "RPBE": -0.53}, {"member": "IrAl(110)", "rev-vdW-DF2": -0.03, "r²SCAN+rVV10": -0.09, "optB88-vdW": 0.06, "RPBE": -0.02}, {"member": "Mo(110)", "rev-vdW-DF2": -0.4, "r²SCAN+rVV10": -0.45, "optB88-vdW": -0.37, "RPBE": -0.28}, {"member": "Mo₃Si(110)", "rev-vdW-DF2": 0.75, "r²SCAN+rVV10": 0.79, "optB88-vdW": 0.82, "RPBE": 0.86}, {"member": "NbSi₂(10-12)", "rev-vdW-DF2": 0.08, "r²SCAN+rVV10": 0.07, "optB88-vdW": 0.09, "RPBE": 0.37}, {"member": "Ni(111)", "rev-vdW-DF2": -0.24, "r²SCAN+rVV10": -0.14, "optB88-vdW": -0.22, "RPBE": -0.27}, {"member": "NiAl(110)", "rev-vdW-DF2": 0.29, "r²SCAN+rVV10": 0.18, "optB88-vdW": 0.39, "RPBE": 0.41}, {"member": "NiSi(010)", "rev-vdW-DF2": -0.03, "r²SCAN+rVV10": -0.12, "optB88-vdW": -0.03, "RPBE": 0.01}, {"member": "NiSi(111)", "rev-vdW-DF2": 0.12, "r²SCAN+rVV10": 0.03, "optB88-vdW": 0.14, "RPBE": 0.2}, {"member": "Ni₂Al₃(10-11)", "rev-vdW-DF2": -0.01, "r²SCAN+rVV10": 0.02, "optB88-vdW": -0.06, "RPBE": -0.08}, {"member": "Pt(111)", "rev-vdW-DF2": 0.01, "r²SCAN+rVV10": -0.1, "optB88-vdW": 0.15, "RPBE": 0.07}, {"member": "Rh(100)", "rev-vdW-DF2": -0.3, "r²SCAN+rVV10": -0.43, "optB88-vdW": -0.15, "RPBE": -0.19}, {"member": "Rh(111)", "rev-vdW-DF2": -0.3, "r²SCAN+rVV10": -0.37, "optB88-vdW": -0.14, "RPBE": -0.3}, {"member": "Rh(211)", "rev-vdW-DF2": -0.19, "r²SCAN+rVV10": -0.22, "optB88-vdW": -0.18, "RPBE": -0.17}, {"member": "RhAl(110)", "rev-vdW-DF2": 0.21, "r²SCAN+rVV10": 0.16, "optB88-vdW": 0.31, "RPBE": 0.26}, {"member": "Ru(0001)", "rev-vdW-DF2": -0.42, "r²SCAN+rVV10": -0.44, "optB88-vdW": -0.35, "RPBE": -0.49}, {"member": "Ru(10-11)", "rev-vdW-DF2": -0.43, "r²SCAN+rVV10": -0.46, "optB88-vdW": -0.41, "RPBE": -0.53}, {"member": "Ru(10-15)", "rev-vdW-DF2": -0.17, "r²SCAN+rVV10": -0.22, "optB88-vdW": -0.14, "RPBE": -0.05}, {"member": "RuAl(100)", "rev-vdW-DF2": 0.82, "r²SCAN+rVV10": 1.07, "optB88-vdW": 0.75, "RPBE": 0.75}, {"member": "RuAl(110)", "rev-vdW-DF2": -0.29, "r²SCAN+rVV10": -0.38, "optB88-vdW": -0.25, "RPBE": -0.28}, {"member": "ScSi(010)", "rev-vdW-DF2": 0.72, "r²SCAN+rVV10": 0.77, "optB88-vdW": 0.7, "RPBE": 1.03}, {"member": "TiN(100)", "rev-vdW-DF2": 1.34, "r²SCAN+rVV10": 1.41, "optB88-vdW": 1.42, "RPBE": 1.55}, {"member": "TiSi(210)", "rev-vdW-DF2": -0.25, "r²SCAN+rVV10": -0.24, "optB88-vdW": -0.18, "RPBE": 0.0}, {"member": "W(110)", "rev-vdW-DF2": -0.54, "r²SCAN+rVV10": -0.64, "optB88-vdW": -0.49, "RPBE": -0.44}, {"member": "ZrSi₂(021)", "rev-vdW-DF2": 0.35, "r²SCAN+rVV10": 0.34, "optB88-vdW": 0.34, "RPBE": 0.35}, {"member": "hexagonal MoSi₂(10-11)", "rev-vdW-DF2": -0.06, "r²SCAN+rVV10": -0.12, "optB88-vdW": -0.03, "RPBE": -0.06}, {"member": "tetragonal MoSi₂(110)", "rev-vdW-DF2": -0.05, "r²SCAN+rVV10": -0.08, "optB88-vdW": 0.09, "RPBE": 0.19}, {"member": "tetragonal WSi₂(112)", "rev-vdW-DF2": 0.41, "r²SCAN+rVV10": 0.36, "optB88-vdW": 0.43, "RPBE": 0.45}, {"member": "γ-TiAl(110)", "rev-vdW-DF2": -0.55, "r²SCAN+rVV10": -0.67, "optB88-vdW": -0.43, "RPBE": -0.1}, {"member": "η₂-CuAl(001)", "rev-vdW-DF2": 0.53, "r²SCAN+rVV10": 0.72, "optB88-vdW": 0.44, "RPBE": 0.64}, {"member": "θ-CuAl₂(001)", "rev-vdW-DF2": 0.03, "r²SCAN+rVV10": -0.08, "optB88-vdW": 0.0, "RPBE": 0.1}, {"member": "θ-CuAl₂(101)", "rev-vdW-DF2": 0.56, "r²SCAN+rVV10": 0.48, "optB88-vdW": 0.6, "RPBE": 0.67}], "agreement": {"margin": 0.05, "all methods but RPBE": {"on_each_member's_sign": {"agree": 34, "disagree": 5, "too_close_to_tell": 6}, "on_each_pair's_order": {"agree": 834, "disagree": 37, "too_close_to_tell": 119}}, "all methods": {"on_each_member's_sign": {"agree": 32, "disagree": 6, "too_close_to_tell": 7}, "on_each_pair's_order": {"agree": 777, "disagree": 84, "too_close_to_tell": 129}}, "r²SCAN+rVV10 against rev-vdW-DF2": {"on_each_member's_sign": {"agree": 35, "disagree": 1, "too_close_to_tell": 9}, "on_each_pair's_order": {"agree": 872, "disagree": 15, "too_close_to_tell": 103}, "mean_difference": -0.0204, "mean_absolute_difference_as_percent_of_the_mean_size": 22.4, "mean_absolute_difference_in_changes_between_members_as_percent_of_their_mean_size": 20.4}, "optB88-vdW against rev-vdW-DF2": {"on_each_member's_sign": {"agree": 36, "disagree": 0, "too_close_to_tell": 9}, "on_each_pair's_order": {"agree": 875, "disagree": 8, "too_close_to_tell": 107}, "mean_difference": 0.0431, "mean_absolute_difference_as_percent_of_the_mean_size": 17.4, "mean_absolute_difference_in_changes_between_members_as_percent_of_their_mean_size": 13.6}, "RPBE against rev-vdW-DF2": {"on_each_member's_sign": {"agree": 35, "disagree": 0, "too_close_to_tell": 10}, "on_each_pair's_order": {"agree": 836, "disagree": 37, "too_close_to_tell": 117}, "mean_difference": 0.096, "mean_absolute_difference_as_percent_of_the_mean_size": 35.5, "mean_absolute_difference_in_changes_between_members_as_percent_of_their_mean_size": 29.6}}}, {"quantity": "the barrier, as the rise from the reactants to the highest of them, the top and the products, in eV", "methods_and_checks": ["Plane-wave PAW DFT. rev-vdW-DF2 made the structures and vibrations, from starts that learned potentials proposed, and r²SCAN+rVV10, optB88-vdW and RPBE are single points on those structures. optB88-vdW is close kin to rev-vdW-DF2, so their agreement shows little, and RPBE has no dispersion, so it binds large fragments too weakly. A star marks what is adsorbed. Each fragment is alone in its cell on a clean face, where a film that grows is crowded and rough. Energies are electronic, with no zero-point energy unless they say so. Against 15 barriers of small molecules on Ru, Rh, Ir and NiAl, derived from measurements (three are those of functionals that match molecular beams, one of them RPBE), the mean absolute error was 0.41 eV (46% of the mean size) in rev-vdW-DF2, 0.50 (55%) in r²SCAN+rVV10, 0.35 (39%) in optB88-vdW and 0.16 (18%) in RPBE. On average rev-vdW-DF2 put the 7 from the gas 0.56 eV (77%) too low, the 5 splittings on the surface 0.29 eV (31%) too low and the 3 recombinations 0.28 eV (22%) too high. In rev-vdW-DF2, 29 differences between them of over 0.2 eV (0.87 on average) were 58% off, and 86% had the right sign. So rev-vdW-DF2 missed our pass mark (0.2 eV and 25%, with differences under 50% off and 85% right in sign). RPBE met it. Trends between faces are barely tested. No measured case had a halogen, a precursor or a large ligand, or was on Mo or a silicide."], "members": [{"member": "Al₃Sc(111)", "rev-vdW-DF2": 0.91, "r²SCAN+rVV10": 0.95, "optB88-vdW": 0.94, "RPBE": 1.03}, {"member": "Al₃Ti(110)", "rev-vdW-DF2": 1.05, "r²SCAN+rVV10": 1.01, "optB88-vdW": 1.15, "RPBE": 1.31}, {"member": "C49-TiSi₂(021)", "rev-vdW-DF2": 0.94, "r²SCAN+rVV10": 1.03, "optB88-vdW": 0.97, "RPBE": 0.92}, {"member": "C54-TiSi₂(111)", "rev-vdW-DF2": 0.89, "r²SCAN+rVV10": 0.93, "optB88-vdW": 0.92, "RPBE": 0.93}, {"member": "C54-TiSi₂(131)", "rev-vdW-DF2": 0.78, "r²SCAN+rVV10": 0.86, "optB88-vdW": 0.82, "RPBE": 0.85}, {"member": "Co(0001)", "rev-vdW-DF2": 0.51, "r²SCAN+rVV10": 0.78, "optB88-vdW": 0.52, "RPBE": 0.53}, {"member": "CoSi(100)", "rev-vdW-DF2": 0.53, "r²SCAN+rVV10": 0.53, "optB88-vdW": 0.57, "RPBE": 0.61}, {"member": "CoSi₂(110)", "rev-vdW-DF2": 0.62, "r²SCAN+rVV10": 0.55, "optB88-vdW": 0.73, "RPBE": 0.65}, {"member": "CoSi₂(111)", "rev-vdW-DF2": 0.59, "r²SCAN+rVV10": 0.52, "optB88-vdW": 0.69, "RPBE": 0.82}, {"member": "CsCl-type RuSi(110)", "rev-vdW-DF2": 0.77, "r²SCAN+rVV10": 0.74, "optB88-vdW": 0.87, "RPBE": 0.92}, {"member": "HfSi(210)", "rev-vdW-DF2": 0.76, "r²SCAN+rVV10": 0.79, "optB88-vdW": 0.85, "RPBE": 0.83}, {"member": "Ir(100)", "rev-vdW-DF2": 0.18, "r²SCAN+rVV10": 0.14, "optB88-vdW": 0.25, "RPBE": 0.12}, {"member": "Ir(111)", "rev-vdW-DF2": 0.35, "r²SCAN+rVV10": 0.3, "optB88-vdW": 0.46, "RPBE": 0.35}, {"member": "Ir(211)", "rev-vdW-DF2": 0.07, "r²SCAN+rVV10": 0.06, "optB88-vdW": 0.09, "RPBE": 0.08}, {"member": "IrAl(110)", "rev-vdW-DF2": 0.58, "r²SCAN+rVV10": 0.56, "optB88-vdW": 0.68, "RPBE": 0.46}, {"member": "Mo(110)", "rev-vdW-DF2": 0.61, "r²SCAN+rVV10": 0.65, "optB88-vdW": 0.65, "RPBE": 0.63}, {"member": "Mo₃Si(110)", "rev-vdW-DF2": 0.99, "r²SCAN+rVV10": 1.08, "optB88-vdW": 1.06, "RPBE": 0.97}, {"member": "NbSi₂(10-12)", "rev-vdW-DF2": 0.89, "r²SCAN+rVV10": 0.93, "optB88-vdW": 0.92, "RPBE": 0.94}, {"member": "Ni(111)", "rev-vdW-DF2": 0.44, "r²SCAN+rVV10": 0.51, "optB88-vdW": 0.46, "RPBE": 0.43}, {"member": "NiAl(110)", "rev-vdW-DF2": 0.76, "r²SCAN+rVV10": 0.7, "optB88-vdW": 0.85, "RPBE": 0.85}, {"member": "NiSi(010)", "rev-vdW-DF2": 1.41, "r²SCAN+rVV10": 1.49, "optB88-vdW": 1.4, "RPBE": 1.53}, {"member": "NiSi(111)", "rev-vdW-DF2": 1.37, "r²SCAN+rVV10": 1.39, "optB88-vdW": 1.45, "RPBE": 1.4}, {"member": "Ni₂Al₃(10-11)", "rev-vdW-DF2": 1.39, "r²SCAN+rVV10": 1.47, "optB88-vdW": 1.45, "RPBE": 1.35}, {"member": "Pt(111)", "rev-vdW-DF2": 0.71, "r²SCAN+rVV10": 0.65, "optB88-vdW": 0.84, "RPBE": 0.78}, {"member": "Rh(100)", "rev-vdW-DF2": 0.3, "r²SCAN+rVV10": 0.28, "optB88-vdW": 0.37, "RPBE": 0.25}, {"member": "Rh(111)", "rev-vdW-DF2": 0.35, "r²SCAN+rVV10": 0.33, "optB88-vdW": 0.46, "RPBE": 0.31}, {"member": "Rh(211)", "rev-vdW-DF2": 0.32, "r²SCAN+rVV10": 0.33, "optB88-vdW": 0.34, "RPBE": 0.33}, {"member": "RhAl(110)", "rev-vdW-DF2": 0.68, "r²SCAN+rVV10": 0.68, "optB88-vdW": 0.79, "RPBE": 0.64}, {"member": "Ru(0001)", "rev-vdW-DF2": 0.26, "r²SCAN+rVV10": 0.21, "optB88-vdW": 0.39, "RPBE": 0.34}, {"member": "Ru(10-11)", "rev-vdW-DF2": 0.35, "r²SCAN+rVV10": 0.39, "optB88-vdW": 0.34, "RPBE": 0.37}, {"member": "Ru(10-15)", "rev-vdW-DF2": 0.47, "r²SCAN+rVV10": 0.48, "optB88-vdW": 0.5, "RPBE": 0.52}, {"member": "RuAl(100)", "rev-vdW-DF2": 1.85, "r²SCAN+rVV10": 1.91, "optB88-vdW": 1.95, "RPBE": 1.95}, {"member": "RuAl(110)", "rev-vdW-DF2": 0.21, "r²SCAN+rVV10": 0.22, "optB88-vdW": 0.26, "RPBE": 0.24}, {"member": "ScSi(010)", "rev-vdW-DF2": 1.68, "r²SCAN+rVV10": 1.81, "optB88-vdW": 1.68, "RPBE": 1.97}, {"member": "TiN(100)", "rev-vdW-DF2": 1.9, "r²SCAN+rVV10": 2.17, "optB88-vdW": 2.05, "RPBE": 2.19}, {"member": "TiSi(210)", "rev-vdW-DF2": 0.69, "r²SCAN+rVV10": 0.71, "optB88-vdW": 0.78, "RPBE": 0.84}, {"member": "W(110)", "rev-vdW-DF2": 0.44, "r²SCAN+rVV10": 0.45, "optB88-vdW": 0.48, "RPBE": 0.48}, {"member": "ZrSi₂(021)", "rev-vdW-DF2": 1.05, "r²SCAN+rVV10": 1.15, "optB88-vdW": 1.08, "RPBE": 1.06}, {"member": "hexagonal MoSi₂(10-11)", "rev-vdW-DF2": 0.79, "r²SCAN+rVV10": 0.85, "optB88-vdW": 0.86, "RPBE": 1.0}, {"member": "tetragonal MoSi₂(110)", "rev-vdW-DF2": 0.61, "r²SCAN+rVV10": 0.67, "optB88-vdW": 0.72, "RPBE": 0.86}, {"member": "tetragonal WSi₂(112)", "rev-vdW-DF2": 1.57, "r²SCAN+rVV10": 1.57, "optB88-vdW": 1.66, "RPBE": 1.72}, {"member": "γ-TiAl(110)", "rev-vdW-DF2": 0.74, "r²SCAN+rVV10": 0.72, "optB88-vdW": 0.89, "RPBE": 1.24}, {"member": "η₂-CuAl(001)", "rev-vdW-DF2": 1.83, "r²SCAN+rVV10": 1.85, "optB88-vdW": 1.9, "RPBE": 1.97}, {"member": "θ-CuAl₂(001)", "rev-vdW-DF2": 1.49, "r²SCAN+rVV10": 1.42, "optB88-vdW": 1.55, "RPBE": 1.55}, {"member": "θ-CuAl₂(101)", "rev-vdW-DF2": 1.29, "r²SCAN+rVV10": 1.26, "optB88-vdW": 1.36, "RPBE": 1.36}], "agreement": {"margin": 0.05, "all methods but RPBE": {"on_each_member's_sign": {"agree": 45, "disagree": 0}, "on_each_pair's_order": {"agree": 865, "disagree": 18, "too_close_to_tell": 107}}, "all methods": {"on_each_member's_sign": {"agree": 45, "disagree": 0}, "on_each_pair's_order": {"agree": 828, "disagree": 40, "too_close_to_tell": 122}}, "r²SCAN+rVV10 against rev-vdW-DF2": {"on_each_member's_sign": {"agree": 45, "disagree": 0}, "on_each_pair's_order": {"agree": 888, "disagree": 12, "too_close_to_tell": 90}, "mean_difference": 0.0247, "mean_absolute_difference_as_percent_of_the_mean_size": 6.6, "mean_absolute_difference_in_changes_between_members_as_percent_of_their_mean_size": 14.4}, "optB88-vdW against rev-vdW-DF2": {"on_each_member's_sign": {"agree": 45, "disagree": 0}, "on_each_pair's_order": {"agree": 903, "disagree": 0, "too_close_to_tell": 87}, "mean_difference": 0.0673, "mean_absolute_difference_as_percent_of_the_mean_size": 8.3, "mean_absolute_difference_in_changes_between_members_as_percent_of_their_mean_size": 8.9}, "RPBE against rev-vdW-DF2": {"on_each_member's_sign": {"agree": 45, "disagree": 0}, "on_each_pair's_order": {"agree": 869, "disagree": 15, "too_close_to_tell": 106}, "mean_difference": 0.078, "mean_absolute_difference_as_percent_of_the_mean_size": 11.7, "mean_absolute_difference_in_changes_between_members_as_percent_of_their_mean_size": 22.6}}}]}